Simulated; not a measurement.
{"formula": "NaF", "space_group": "Fm-3m", "property": "the gap and the moments in a hybrid functional", "method": {"name": "a hybrid functional, starting from the crystal as relaxed in r²SCAN", "program": "dft", "settings": {"hybrid": "PBE0"}, "run_in": "PBE0", "as_run": ["The DFT code calculated the crystal as relaxed in r²SCAN, with no atom moved, in PBE0, which has 25% exact exchange at every range, with the rest of exchange and correlation from PBE."], "in_general": "Bands and any moments are made self-consistent in the hybrid from the ground state's magnetic order, with atoms held and without spin–orbit coupling. The less a crystal screens, the more exact exchange it needs. In our tests against 125 nonmagnetic solids' measured gaps, HSE06 was mostly nearer where PBE0 gave under 5 eV, which averaged 0.5 too wide. PBE0 was nearer above. Beyond 6.5 eV both fell short. The DFT code gives the levels and the moments, and our own scripts find the band edges among them."}, "notes": ["The DFT code calculated the crystal as relaxed in r²SCAN, with no atom moved, in PBE0, which has 25% exact exchange at every range, with the rest of exchange and correlation from PBE."], "values": {"band_gap_by_PBE0_in_eV": 9.4}, "structure": {"cell": {"a": 4.594}, "sites": [["Na", "4a", 0, 0, 0], ["F", "4b", 0.5, 0.5, 0.5]], "relaxed_in": "r²SCAN", "starting_structure": "a measured one from the Crystallography Open Database"}, "notes_on_the_results": {"notes": ["Band gap (PBE0): 9.40 eV, direct, at Γ. r²SCAN's own gap is 7.28 eV, and direct."]}, "run_times": {"this_calculation": ["PBE0 single point (2 atoms, 6×6×6 k-mesh): 1 s on 16 vCPUs (Intel Xeon)."]}}